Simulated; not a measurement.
{"formula": "Li3Au", "space_group": "Fm-3m", "property": "surface energy and work function", "of": {"face": "(1 1 1)", "termination": "half a plane of Li, with Li at 0.90 Å and Au at 1.81 Å beneath it as cut"}, "method": {"name": "r²SCAN on a slab", "program": "dft", "known_error": "In our r²SCAN tests, work functions were 0.2 eV too low on average and up to 0.7 (37 faces of 16 crystals), and five elements' mean surface energies within 21% of measurement; compounds' are untested."}, "notes": ["The surface stress is rough: in our test on one face of a metal, it went from 0.8 to 1.9 N/m with the mesh and the thickness.", "The cut leaves half of one plane on each side, and a face that ends in a whole plane can have very different values.", "The cut breaks 41.3 Li–Li (2.71 to 3.13 Å) and 29.5 Li–Au (2.71 to 3.13 Å) bonds per nm², for the two new faces together.", "The slab is bare and stoichiometric. A learned potential (PET-OMat) chose its cut and starting positions, from which r²SCAN relaxed it, with its middle held. A reconstruction may have been missed, and no other thickness was tried.", "The values leave out spin–orbit coupling."], "values": {"surface_energy_J_per_m2": 0.64, "work_function_eV": 2.81, "tensile_surface_stress_averaged_over_directions_N_per_m": 0.7, "outer_atoms_move_out_from_slab_middle_A": {"Li": -0.36}}, "structure": {"cell": {"a": 6.257}, "sites": [["Li", "4a", 0, 0, 0], ["Li", "8c", 0.25, 0.25, 0.25], ["Au", "4b", 0.5, 0.5, 0.5]], "relaxed_in": "r²SCAN", "starting_structure": "a measured one from the Crystallography Open Database", "slab": {"atoms": 32, "thickness_A": 14.4, "surface_cell": {"a": 4.42, "b": 7.66, "gamma": 90.0}}}, "ground_state": {"method": "r²SCAN", "program": "dft", "energy_above_hull_meV_per_atom": 0, "magnetic_order": "none"}, "notes_on_the_results": {"notes": ["Another cut of this face gives 0.64 J/m², as the mean of its two sides."]}, "run_times": {"this_property": ["The learned potential PET-OMat, first guess at the structure, which DFT may not use (4 atoms): 11 s on 4 vCPUs (AMD EPYC).", "The learned potential PET-OMat, screening and relaxations of candidate slabs, 3 runs (at most 112 atoms): from 34 s (1 face) to 2.2 min (8 faces) on 16 vCPUs, summing to 3.5 min.", "r²SCAN relaxation in a fixed cell, 5 runs (cell with vacuum): from 11 s (16 atoms, 81 k-points, 4 steps) to 30 s (40 atoms, 45 k-points, 4 steps) on 16 vCPUs (AMD EPYC), summing to 1.8 min.", "r²SCAN single point, 6 runs: from 14 s (20 atoms, 169 k-points, cell with vacuum) to 39 s (40 atoms, 91 k-points, cell with vacuum) on 16 vCPUs, summing to 2.6 min.", "r²SCAN single point, 4 runs: from 25 s (4 atoms, 3,042 k-points) to 45 s (4 atoms, 3,510 k-points) on 4 vCPUs (AMD EPYC), summing to 2.1 min.", "Together these used 2.3 vCPU-hours.", "These runs were for 5 cuts of its faces together."]}}